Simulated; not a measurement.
{"formula": "HfMnP", "space_group": "Pnma", "property": "magnetic moments under pressure", "method": {"name": "r²SCAN, from cells of slightly less and more volume with the shape and atoms relaxed, at 0 K", "program": "dft", "known_error": "In our tests of r²SCAN on three strongly magnetic metals, the net moment's fall with pressure was within 12% of the measured one in two of them, but three times too small in YFe₂, and in 29 crystals whose d ln m/d ln V was 1 or more, another meta-GGA found no magnetic order in half, and typically differed by a factor of two in the rest."}, "notes": ["r²SCAN can give V, Cr or Mn moments that are too large, or that the real metal lacks, and may then make it far too soft. In one test, on ten metals in which a third or more of the atoms were of those elements and had at least 1 μB, three bulk moduli were 24 to 43% below the measured ones, and the rest within 18%.", "The values leave out spin–orbit coupling.", "The remaining notes are on the crystal's structure and ground state.", "r²SCAN can give a metal moments that are too large, or that the real one lacks, and can choose the wrong order."], "caution": "The crystal's structure or ground state is in some doubt; see the notes after the results.", "values": {"log_moment_slope_with_log_volume": 1.67, "hydrostatic_bulk_modulus_GPa": 176}, "structure": {"cell": {"a": 6.377, "b": 3.584, "c": 7.513}, "sites": [["Hf", "4c", 0.0349, 0.25, 0.1748], ["Mn", "4c", 0.135, 0.25, 0.56], ["P", "4c", 0.2633, 0.25, 0.8703]], "relaxed_in": "r²SCAN", "starting_structure": "a calculated one from the Materials Project"}, "ground_state": {"method": "r²SCAN", "program": "dft", "energy_above_hull_meV_per_atom": 0, "magnetic_order": "ferromagnetic"}, "notes_on_the_results": {"notes": ["With 2% less and more volume (steps of 0.02 in ln V), and the shape and atoms relaxed, in the same magnetic order, the pressure changes by +3.70 and −3.34 GPa, which is a bulk modulus of 176 GPa. Each 1% of volume changes a by 0.32%, b by 0.29% and c by 0.39%.", "The integral of the spin density's size, which is 0.98 μB per atom, changes by −3.25% when squeezed and by +3.44% when stretched, so d ln m/d ln V is 1.67. The net moment changes by −0.014 and +0.015 μB per formula unit.", "The remaining notes are on the crystal's structure and ground state.", "Learned potentials relaxed some other structures of this formula and put them higher, and DFT didn't calculate them, so one may still be lower."]}, "run_times": {"this_property": ["r²SCAN relaxation in a fixed cell, 6 runs (12 atoms, 540 k-points, spin-polarised): from 19 s (2 steps) to 57 s (3 steps) on 16 vCPUs, summing to 3.9 min."]}}